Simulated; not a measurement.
{"formula": "Zn2VO3(PO4)", "space_group": "Cm", "property": "piezoelectric response", "method": {"name": "r²SCAN, from the Berry phases and stresses of strained cells, the Born charges and the vibrations at Γ, at 0 K", "program": "dft", "known_error": "In our tests of r²SCAN on three crystals like wurtzite, d₃₃ was 2 to 20% from the measured one, and a soft crystal's coefficients, or those whose electrons' and atoms' parts largely cancel, can be much further off."}, "notes": ["The coefficients are the independent ones of one domain, in Voigt's notation, with x along a and y in the plane of a and b. e is for a held strain, and d for a free crystal. Both change sign in the inverted crystal.", "The remaining notes are on the crystal's structure and ground state.", "In our tests on thirteen oxides of pentavalent V, the gap in r²SCAN was from 13% narrower than the measured one to 30% wider, and more often wider."], "structure": {"cell": {"a": 6.43, "b": 8.359, "c": 4.78, "beta": 104.33}, "sites": [["Zn", "4b", 0, 0.1913, 0], ["V", "2a", 0.2612, 0, 0.596], ["P", "2a", 0.7231, 0, 0.4063], ["O", "2a", 0.1135, 0, 0.2444], ["O", "2a", 0.5249, 0, 0.5378], ["O", "2a", 0.9164, 0, 0.6752], ["O", "4b", 0.221, 0.3487, 0.2261], ["O", "4b", 0.2645, 0.1706, 0.7902]], "relaxed_in": "r²SCAN", "starting_structure": "a calculated one from the Open Quantum Materials Database"}, "values": {"largest_longitudinal_e_C_per_m2": 2.67, "largest_longitudinal_d_pC_per_N": 52.5, "largest_shear_d_pC_per_N": 62.7, "size_of_hydrostatic_d_pC_per_N": 19.8, "largest_longitudinal_g_mV_m_per_N": 152, "largest_thickness_coupling_k2_percent": 23.2, "largest_shear_thickness_coupling_k2_percent": 33.7, "largest_clamped_film_e31f_C_per_m2": 3.09, "largest_harvesting_figure_GPa": 36.0, "e_C_per_m2": {"e11": 2.17, "e12": -0.08, "e13": 0.08, "e15": -0.9, "e24": 0.05, "e26": 0.45, "e31": -0.69, "e32": 0.08, "e33": 0.34, "e35": 0.55}, "d_pC_per_N": {"d11": 39.9, "d12": -8.8, "d13": -12.6, "d15": -44.5, "d24": 9.8, "d26": 30.6, "d31": -17.1, "d32": 2.3, "d33": 7.8, "d35": 22.6}, "elastic_constants_GPa": {"C11": 147, "C12": 93.2, "C13": 108, "C22": 191, "C23": 120, "C33": 212, "C44": 59.6, "C55": 44.7, "C66": 20.3, "C15": 34.1, "C25": 13.6, "C35": 11.5, "C46": -17.4}}, "ground_state": {"method": "r²SCAN", "program": "dft", "energy_above_hull_meV_per_atom": 6, "magnetic_order": "none"}, "notes_on_the_results": {"notes": ["The longitudinal e is largest in size along (x, y, z) = (−0.94, 0.00, 0.35), at −2.67 C/m². Of that, −0.06 comes from the electrons with the atoms held, and −2.61 from the atoms' shifts.", "A plate's most nearly longitudinal thickness vibration has a coupling k² of up to 23.2%, with the plate's normal along (x, y, z) = (−0.94, 0.00, 0.35). Along it, the static permittivity with the cell held is 22.4, and the stiffness against stretching is 118 GPa. A shear thickness vibration's k² is up to 33.7%, with the normal along (x, y, z) = (0.96, 0.00, 0.28). Its motion is along (x, y, z) = (−0.42, 0.00, 0.91), with an e of 1.25 C/m² in size and a stiffness at zero field of 24.6 GPa. The static permittivity along that normal is 14.2.", "In a film that its substrate holds in the plane, the transverse coefficient e₃₁,f, which is the charge on its faces for a stretch in the plane, is up to 3.09 C/m² in size, with the film's normal along (x, y, z) = (−0.90, 0.00, 0.44). With that normal, e₃₁,f is +3.09 C/m² for a stretch along (x, y, z) = (0.44, 0.00, 0.90), against +2.06 for one across that. Of the +3.09, +0.16 comes from the electrons with the atoms held, and +2.93 from the atoms' shifts. The harvesting figure e₃₁,f²/ε is up to 36.0 GPa, with the normal along (x, y, z) = (−0.92, 0.00, 0.40), where e₃₁,f is 3.08 C/m² in size and the film's relative permittivity is 29.7.", "In size, the largest longitudinal d is 52.5 pC/N, along (x, y, z) = (−0.93, 0.00, 0.36). The largest voltage coefficient g of a plate with electrodes on its faces, which is d over the free crystal's permittivity, both along its normal, is 152 mV m/N, along (x, y, z) = (−0.97, 0.00, 0.26). The largest shear coefficient of any cut is 62.7 pC/N in size, with the field along (x, y, z) = (−0.54, 0.00, 0.84), and the shear in a plane that contains the field. The hydrostatic coefficient, which is the polarisation that an equal pressure on all sides gives, is 19.8 pC/N in size."]}, "run_times": {"this_property": ["r²SCAN DFPT Γ-point phonons, permittivity and Born charges with their ground state (11 atoms, 147 k-points, further k-points of its own for the field's response): 60 s on 16 vCPUs (Intel Xeon).", "r²SCAN single point with Berry-phase polarisation, 9 runs (11 atoms, 150 k-points): 16 to 28 s each on 4 vCPUs (Intel Xeon), summing to 2.9 min.", "Together these used 28 vCPU-minutes."]}}